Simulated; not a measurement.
{"formula": "Mg2Si", "space_group": "Fm-3m", "property": "point defect", "of": {"defect": "P on Si's site"}, "method": {"name": "HSE06 supercell at one k-point, with the atoms relaxed from where r²SCAN left them after a search in PBEsol, and corrected for its size, with r²SCAN's changes of energy in a larger supercell of 108 atoms", "program": "VASP 6.6.1, with our DFT code for the band gap and the permittivities, and pydefect 0.10.1 for the correction", "known_error": "Twenty donors' levels were 0.13 eV from measured ones on average, but the eight deeper than 0.1 eV were 0.3 off and the worst 1.2; those tests had no larger supercell and no relaxation in the hybrid."}, "notes": ["Charges from +1 to −1 were calculated, in a supercell of 48 atoms whose images lie 11.0 Å apart. There, at one mean-value k-point, away from Γ, VASP relaxed seven defect structures with PBEsol, and then, with r²SCAN, the best at each charge that the defect held. A relaxation stops, often at its first step in the second functional, once it is predicted to gain under 4 meV more in the first or 8 meV in the second, and that gain is counted. One that runs out of steps may have up to 50 meV left. The size correction (after Kumagai and Oba) uses a static permittivity of 19.7.", "A DX centre isn't ruled out, since the search has missed that deep state of charge −1 in other such donors. Only the nearest neighbours are listed, so longer bonds may be left out.", "A shallow level's depth isn't the hybrid's own, since the model takes its mass and permittivity from the study in r²SCAN."], "caution": "Some of these results are doubtful; see the notes after them.", "structure": {"cell": {"a": 6.338}, "sites": [["Mg", "8c", 0.25, 0.25, 0.25], ["Si", "4a", 0, 0, 0]], "relaxed_in": "r²SCAN", "starting_structure": "a measured one from the Crystallography Open Database"}, "values": {"host_band_gap_eV": 0.56, "stable_charges": [1, 0], "further_charges_may_be_stable": true, "transition_levels": [{"charges": "+1/0", "above_valence_band_eV": 0.56, "below_conduction_band_eV": 0.0, "kind": "shallow donor"}]}, "ground_state": {"method": "r²SCAN", "program": "our DFT code", "energy_above_hull_meV_per_atom": 0, "magnetic_order": "none"}, "notes_on_the_results": {"notes": ["VASP then relaxed the perfect cell and two of the defect's structures in HSE06, on the same lattice. The perfect cell's atoms hardly moved. The valence-band top is the perfect cell's highest level, moved by r²SCAN's step from its k-point to the true top, and the gap of 0.6 eV is HSE06's by our DFT code.", "With r²SCAN, VASP also relaxed the states that are stable or nearly so in a larger supercell, of 108 atoms whose images lie 14.2 Å apart, and corrected them likewise. That changed their energies by −0.02 eV at +1. HSE06 wasn't run in that cell, and its energies at those charges are given the same changes.", "As the Fermi level rises through the gap, the defect's charge goes from +1 to 0. (+1/0) is shallow: no deeper state of its electron was found, and a hydrogen-like model with a calculated band mass of 0.28 free-electron masses binds it by under 0.01 eV. No negative state was found to be stable in the gap.", "Counting from the valence-band top, the study from r²SCAN's energies, in the same gap, has (+1/0) shallow, under 0.01 eV from the conduction-band bottom by a hydrogen-like model.", "At a charge of +1, it has 8 Mg at 2.76 Å, where Si had 8 Mg at 2.74 Å.", "In HSE06 some of the charge is in a band at a charge of 0, so that state is left out.", "The defect's own relaxation in HSE06 gained 0.00 eV at +1.", "These further numbers aren't settled. A state at a charge of 0 isn't counted, since some of the charge is in a band. If it is counted, then by HSE06's own states, at +1 and 0, (+1/0) lies 0.21 eV inside the conduction band. The energy of so spread an electron depends on the cell. At its one k-point, the perfect crystal's lowest empty level lies 0.46 eV above the conduction-band bottom, and the electron gains up to 0.13 eV by exchange with itself.", "The remaining notes are on the crystal's structure and ground state.", "In r²SCAN, a gap as narrow as this crystal's is often half the real one, or less."]}, "run_times": {"this_property": ["Our DFT code, r²SCAN single point (3 atoms, 5×5×5 k-mesh): 4 s on 4 vCPUs (AMD EPYC).", "Our DFT code, HSE06 single point with band energies (3 atoms, 6×6×6 k-mesh, bands at 1 k-point): 7 s on 16 vCPUs (AMD EPYC).", "Our DFT code, r²SCAN single point with band energies (3 atoms, 7×7×7 k-mesh, bands at 4 k-points): 4 s on 4 vCPUs (AMD EPYC).", "Our DFT code, r²SCAN DFPT Γ-point phonons, permittivity and Born charges with their ground state (3 atoms, 6×6×6 k-mesh, 9×9×9 k-mesh for the density and further k-points of its own for the field's response): 16 s on 4 vCPUs (AMD EPYC).", "pydefect, finite-size charge corrections, 8 runs: 2 to 3 s each on 4 vCPUs, summing to 21 s.", "Its runs, timed or not, include those on the perfect crystal, and the semilocal search for the defect's structures."]}}